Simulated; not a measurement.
{"formula": "TlCr(SO4)2", "space_group": "P-3", "property": "orbital make-up of the electronic states", "method": {"name": "r²SCAN+U (U = 1 eV on Cr), with Löwdin's projections of the states", "program": "our DFT code", "known_error": "In our tests on eleven compounds of Cr to Ni, VASP's U, which acts on other orbitals than our DFT code's, gave the d states 1 to 9 points more of the valence edge, in one made the lowest empty state another band's, and moved the d states' centre up by up to 0.4 eV and the anion's p down by up to 0.6 in the five where those were compared, while another choice of orbitals often changes a share by 10 to 60% of itself."}, "notes": ["Our DFT code projects the states on free atoms' orbitals, made orthogonal by Löwdin's method, and our own script averages over energy, so counts and shares are approximate.", "A shell's centre is the mean energy of the middle 80% of its filled states, over all its element's atoms, and its marks are the means around their 10% and 90% points. Its count includes its share of the bonds, so a formally empty shell has one too.", "What a shell has below the lowest energy that is counted, as in the 2s bands of N, O and F, is left out, so its count can be short.", "Energies are from the valence-band top, and states are counted down to −12 eV, or −17 for Tl 6s. A shell may have gaps between its marks, so its centre is a mean and needn't be a level. Weight in a distant band can pull a mark far out, and the centre too.", "The U lowers the filled states of the shell that it acts on and raises the empty ones, so these figures depend on its size.", "The shares of the highest filled and the lowest empty state are means over any states that are degenerate with them. Those within 0.3 eV can differ, since a flatter band nearby can outweigh that state.", "The rest of the states lies in shells that aren't named, such as most elements' outer s, or in no orbital, as between the atoms. Most metals' empty p shells aren't projected on, so their neighbours' counts and shares take in part of that weight.", "These states are calculated without spin–orbit coupling, which would split Tl 6p.", "The remaining notes are on the crystal's structure and ground state.", "In our tests on oxides, the gap in r²SCAN with a U missed measured ones by 0.5 eV on average, and was about as often too wide as too narrow.", "r²SCAN+U can choose the wrong magnetic order, or give one to a crystal that really has none."], "caution": "The crystal's structure or ground state is in some doubt; see the notes after the results.", "structure": {"cell": {"a": 4.792, "c": 8.39}, "sites": [["Tl", "1a", 0, 0, 0], ["Cr", "1b", 0, 0, 0.5], ["S", "2d", "1/3", "2/3", 0.3005], ["O", "2d", "1/3", "2/3", 0.127], ["O", "6g", 0.0612, 0.3572, 0.3595]], "relaxed_in": "r²SCAN+U (U = 1 eV on Cr)", "starting_structure": "a calculated one from the Open Quantum Materials Database"}, "values": {"filled_shells": {"Tl 6s": {"electrons_per_atom": 2.0, "centre_eV": -2.12, "lower_mark_eV": -4.6, "upper_mark_eV": -0.5}, "Tl 6p": {"electrons_per_atom": 0.4, "centre_eV": -3.84, "lower_mark_eV": -8.2, "upper_mark_eV": -1.3}, "Cr 3d": {"electrons_per_atom": 4.0, "centre_eV": -2.31, "lower_mark_eV": -6.6, "upper_mark_eV": -0.2}, "S 3p": {"electrons_per_atom": 1.2, "centre_eV": -6.73, "lower_mark_eV": -7.8, "upper_mark_eV": -3.7}, "O 2p": {"electrons_per_atom": 4.9, "centre_eV": -3.47, "lower_mark_eV": -7.7, "upper_mark_eV": -0.8}}, "shares_within_0.3_eV_of_the_valence_band_top_percent": {"O 2p": 56, "Cr 3d": 39, "Tl 6s": 2, "the rest": 3}, "shares_within_0.3_eV_of_the_conduction_band_bottom_percent": {"Cr 3d": 68, "O 2p": 18, "S 3p": 2, "Tl 6p": 1, "the rest": 12}, "shares_of_the_highest_filled_state_percent": {"O 2p": 57, "Cr 3d": 37, "Tl 6s": 3, "the rest": 3}, "shares_of_the_lowest_empty_state_percent": {"Cr 3d": 68, "O 2p": 15, "S 3p": 3, "Tl 6p": 1, "the rest": 12}, "other_spins_edge_below_the_valence_band_top_eV": 0.36, "other_spins_edge_above_the_conduction_band_bottom_eV": 0.81, "top_and_bottom_have_opposite_spins": false}, "ground_state": {"method": "r²SCAN+U", "program": "our DFT code", "energy_above_hull_meV_per_atom": 0, "magnetic_order": "ferromagnetic", "kind_of_order_is_decided_in_this_method": false}, "notes_on_the_results": {"notes": ["The remaining notes are on the crystal's structure and ground state.", "The magnetic order is undecided, since the lowest states are too close to rank with confidence."]}, "run_times": {"this_property": ["Our DFT code, r²SCAN+U single point with density of states (12 atoms, 108 k-points, 1,372-point k-mesh for the density of states, spin-polarised): 40 s on 16 vCPUs (Intel Xeon)."]}}